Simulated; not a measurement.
{"material": "amorphous SiO₂/largely crystalline HfO₂ with an oxide layer of 50% Ag and 50% V", "family": "dipole layers between amorphous silica and largely crystalline hafnia", "design": {"dopant": "Ag", "codopant": "V", "share": 50}, "added_cations_1e14_per_cm2": {"Ag": 3.63, "V": 3.63}, "method": "Learned potentials made this structure. NEP89 quenched the two films, and PET-MAD relaxed them, and then, with every mass set to 25 u, melted the middle of the stack at 5000 K, held it at 3200 K for 4.5 ps, cooled it to 1400 K in 9 ps and then to 100 K, and relaxed it. r²SCAN at 500 eV (PAW, Γ point, dipole correction) then relaxed it for up to 12 steps, towards 0.12 eV/Å. Atoms tagged 0 stayed where the potentials put them, and those tagged 2 moved as one body. The undoped stacks' and crystalline oxides' values were calculated beforehand in the DFT code, with the same PAW files. A threshold shift is the vacuum step of a blank, which is the same stack with a layer of HfO₂, less this stack's.", "check_against_measurements": "This method missed its check: for six elements, differences between mean shifts were 0.32 V off, where 0.25 was allowed and predicting no change gives 0.44. That supports a large change's direction, and not its size. The other quantities are unchecked. No measured shift was compared for Ag. No measured shift was compared for V.", "limits": "There is no silicon channel, gate metal or fixed charge, and the layer was put at the interface by hand. The potentials have no explicit long-range electrostatics. PET-MAD's energies favour large dipoles more than r²SCAN's do, so it probably exaggerates differences between layers. The slab's free faces can set its gap. The melt's height is fixed by an assumed volume for each oxide, which the added thickness mostly repeats.", "note": "This is one small glass. Its step scatters from glass to glass by 0.6 to 1.2 V, depending on the layer, so only the mean of many is a prediction. A state's shares are as the DFT code divides it among the atoms, and another division would give other shares.", "zero_of_the_shifts": "The blank only adds HfO₂ to HfO₂, which should shift nothing, yet its vacuum step lies 0.26 ± 0.05 V from that of the stack with no layer, for an unknown cause. So the zero of these shifts is unsure by about that much, and those from the blank were mostly more negative than the measured ones.", "threshold_shift_of_all_cells_V": {"mean": -0.588, "standard_error": 0.077, "cells": 123, "mean_from_the_stack_with_no_layer": -0.32}, "r2SCAN": {"vacuum_step_hafnia_less_silica_eV": -1.35, "slab_gap_eV": 1.056, "highest_filled_state_shares": {"O": 0.43, "Si": 0.03, "Hf": 0.0, "V": 0.0, "Ag": 0.54}, "lowest_empty_state_shares": {"O": 0.22, "Si": 0.0, "Hf": 0.03, "V": 0.75, "Ag": 0.0}, "threshold_shift_V": 0.012, "largest_force_left_eV_per_angstrom": 0.156, "dopants": {"Ag": {"effective_coordination_number": 3.65, "oxygen_bond_angstrom": 2.343, "share_of_its_oxygens_on_Si": 0.41, "share_of_its_oxygens_on_Hf": 0.65}, "V": {"effective_coordination_number": 4.04, "oxygen_bond_angstrom": 1.742, "share_of_its_oxygens_on_Si": 0.24, "share_of_its_oxygens_on_Hf": 0.65}}, "Si_O_Si_bridges": 43, "oxygens_on_one_Si": 10, "O_O_bonds": 0}, "structure_from_the_learned_potentials": {"cell_angstrom": [10.5, 10.5, 30.0], "elements": "O Si O O O O Si O O O Si O O O Si O O Si O Si O Si O O O Si O Si Si O Si Si O O O O Si O O O O O Si O O O O O Si Si Si Si O O O O O O O O Si O O Si Si Si O O Si O Si O Hf O O O Hf Hf Hf O O O Hf Hf O O O Hf Hf O O Hf O O O O Hf O O Hf Hf Hf O O O O O O Hf O Hf O O O O O Hf O Hf Hf O Hf O Hf O O O O O O Hf O Hf O O O O O Hf Hf O O O O O O O O V O V Ag O O Ag V O O O V O Ag Ag O", "tags": "10101111011001011011101010001011110111000010000100101010010000010110110022222221112212211212111112211222112221112121212121212121221122121211121111111111111111111111", "positions_angstrom": [[4.373, 6.501, 13.438], [9.276, 6.598, 9.171], [10.063, 8.894, 14.661], [2.996, 5.014, 5.454], [5.931, 2.601, 10.774], [6.737, 7.163, 12.315], [9.605, 1.616, 12.066], [0.476, 8.548, 12.18], [1.563, 6.036, 7.185], [8.639, 6.243, 10.616], [0.318, 9.552, 13.373], [9.256, 2.443, 7.739], [2.486, 1.594, 9.179], [0.292, 9.18, 17.143], [8.118, 1.306, 7.628], [5.552, 8.723, 14.151], [4.469, 3.83, 12.449], [5.619, 5.34, 8.725], [4.048, 0.656, 14.578], [4.329, 9.836, 10.82], [8.124, 1.318, 11.481], [3.418, 9.474, 7.708], [2.474, 2.216, 13.297], [8.483, 7.932, 8.653], [4.545, 8.409, 11.58], [4.455, 5.193, 6.157], [5.246, 6.572, 5.795], [1.819, 4.564, 6.522], [5.309, 7.774, 12.909], [4.248, 5.209, 7.815], [2.941, 0.653, 13.365], [1.41, 2.556, 10.033], [2.342, 4.894, 13.425], [0.257, 1.776, 10.896], [0.328, 7.123, 9.118], [7.064, 4.58, 12.056], [9.629, 8.646, 16.179], [2.222, 3.528, 11.065], [0.644, 3.569, 9.026], [4.739, 2.2, 7.871], [10.146, 8.079, 6.744], [4.772, 8.794, 7.132], [7.824, 6.035, 12.0], [6.522, 4.073, 8.206], [7.016, 1.912, 6.594], [3.622, 9.763, 9.311], [6.17, 6.789, 8.253], [5.812, 0.014, 10.729], [5.922, 2.996, 7.115], [5.887, 7.631, 6.88], [6.805, 1.27, 10.544], [8.675, 8.676, 7.227], [9.975, 0.398, 13.021], [8.685, 10.321, 7.276], [3.449, 0.252, 11.874], [0.257, 4.085, 6.418], [2.465, 3.141, 7.043], [8.985, 5.822, 13.15], [2.119, 8.528, 7.561], [7.323, 1.287, 9.042], [10.026, 3.853, 7.872], [3.101, 0.407, 6.975], [5.366, 3.873, 5.855], [5.682, 4.04, 11.408], [0.922, 7.451, 7.624], [3.361, 5.773, 14.465], [3.929, 4.767, 15.618], [9.201, 5.213, 8.272], [2.87, 3.589, 12.546], [5.3, 5.168, 10.286], [3.167, 1.871, 7.723], [7.318, 8.254, 6.39], [9.778, 2.41, 23.016], [8.423, 9.414, 24.477], [3.172, 5.91, 24.487], [8.422, 5.91, 24.478], [9.79, 5.909, 23.01], [7.121, 4.158, 24.116], [9.79, 9.411, 23.008], [9.147, 4.722, 18.513], [4.088, 0.738, 19.294], [3.876, 6.941, 18.492], [1.876, 7.66, 24.116], [7.128, 7.661, 24.108], [1.716, 2.693, 20.449], [8.364, 0.674, 22.526], [5.973, 2.412, 24.544], [0.192, 6.07, 19.266], [2.882, 7.618, 20.383], [3.114, 4.152, 22.535], [4.663, 9.772, 17.046], [1.868, 0.662, 24.124], [6.462, 0.846, 18.217], [4.354, 9.066, 20.726], [4.343, 5.942, 20.86], [4.06, 4.276, 18.667], [3.014, 5.609, 17.217], [0.72, 2.41, 24.546], [5.643, 4.158, 22.732], [5.659, 5.906, 19.136], [2.911, 4.22, 20.467], [4.538, 5.91, 23.014], [0.394, 4.158, 22.733], [5.982, 5.915, 24.536], [1.402, 7.682, 18.923], [9.399, 2.359, 20.869], [3.127, 7.662, 22.532], [5.642, 0.664, 22.732], [4.526, 2.412, 23.023], [1.388, 4.907, 18.058], [2.469, 0.826, 20.43], [1.747, 9.395, 20.682], [5.984, 9.409, 24.538], [9.464, 9.521, 20.933], [5.653, 7.662, 22.72], [6.355, 7.87, 19.073], [7.121, 0.663, 24.115], [7.013, 1.996, 20.397], [4.538, 9.412, 23.016], [0.231, 9.409, 19.213], [3.164, 2.413, 24.504], [8.356, 5.349, 16.728], [8.365, 4.151, 22.528], [5.26, 2.475, 19.009], [0.731, 5.914, 24.54], [1.735, 5.872, 20.642], [3.172, 9.413, 24.488], [4.373, 2.71, 20.839], [0.394, 0.665, 22.733], [3.113, 0.674, 22.537], [7.902, 7.977, 20.47], [2.516, 6.736, 15.517], [1.87, 4.157, 24.123], [8.415, 2.412, 24.495], [9.178, 7.09, 16.397], [0.405, 7.661, 22.723], [8.322, 9.586, 16.608], [8.378, 7.662, 22.522], [5.441, 9.666, 19.141], [8.194, 4.171, 20.385], [9.642, 5.584, 20.912], [0.73, 9.408, 24.539], [4.527, 2.03, 16.982], [8.801, 1.967, 16.838], [1.156, 0.647, 18.933], [9.332, 7.666, 19.153], [6.992, 9.872, 20.472], [7.652, 4.316, 15.035], [4.941, 0.688, 16.068], [6.6, 4.02, 19.065], [7.796, 0.713, 17.011], [0.173, 2.598, 18.33], [9.518, 2.96, 13.016], [6.632, 0.922, 15.655], [6.07, 7.54, 15.821], [8.315, 0.88, 20.526], [7.152, 5.986, 20.559], [10.085, 4.622, 15.335], [1.782, 10.166, 13.922], [9.06, 4.309, 14.09], [8.913, 0.454, 18.979], [2.477, 8.989, 16.295], [1.151, 6.638, 12.608], [6.56, 5.96, 17.237]]}, "structure_after_r2SCAN": {"cell_angstrom": [10.5, 10.5, 30.0], "elements": "O Si O O O O Si O O O Si O O O Si O O Si O Si O Si O O O Si O Si Si O Si Si O O O O Si O O O O O Si O O O O O Si Si Si Si O O O O O O O O Si O O Si Si Si O O Si O Si O Hf O O O Hf Hf Hf O O O Hf Hf O O O Hf Hf O O Hf O O O O Hf O O Hf Hf Hf O O O O O O Hf O Hf O O O O O Hf O Hf Hf O Hf O Hf O O O O O O Hf O Hf O O O O O Hf Hf O O O O O O O O V O V Ag O O Ag V O O O V O Ag Ag O", "tags": "10101111011001011011101010001011110111000010000100101010010000010110110022222221112212211212111112211222112221112121212121212121221122121211121111111111111111111111", "positions_angstrom": [[4.528, 6.436, 13.065], [9.276, 6.598, 9.171], [10.512, 8.525, 14.253], [2.996, 5.014, 5.454], [6.172, 2.594, 10.867], [6.899, 7.296, 12.261], [9.723, 1.434, 11.987], [1.01, 8.696, 11.806], [1.563, 6.036, 7.185], [8.66, 6.212, 10.602], [0.703, 9.477, 13.13], [9.256, 2.443, 7.739], [2.486, 1.594, 9.179], [0.907, 9.123, 16.643], [8.118, 1.306, 7.628], [5.446, 8.761, 13.97], [4.496, 3.705, 12.368], [5.619, 5.34, 8.725], [4.369, 0.82, 14.331], [4.384, 9.862, 10.749], [8.243, 1.05, 11.464], [3.418, 9.474, 7.708], [2.481, 2.208, 13.266], [8.483, 7.932, 8.653], [4.598, 8.4, 11.412], [4.455, 5.193, 6.157], [5.246, 6.572, 5.795], [1.819, 4.564, 6.522], [5.384, 7.792, 12.71], [4.248, 5.209, 7.815], [3.131, 0.712, 13.275], [1.404, 2.525, 9.996], [2.446, 4.908, 13.283], [0.296, 1.635, 10.774], [0.328, 7.123, 9.118], [7.039, 4.67, 12.145], [10.208, 8.428, 15.83], [2.194, 3.509, 11.028], [0.644, 3.569, 9.026], [4.739, 2.2, 7.871], [10.146, 8.079, 6.744], [4.772, 8.794, 7.132], [7.887, 6.06, 12.009], [6.522, 4.073, 8.206], [7.016, 1.912, 6.594], [3.622, 9.763, 9.311], [6.17, 6.789, 8.253], [5.884, -0.016, 10.691], [5.922, 2.996, 7.115], [5.887, 7.631, 6.88], [6.912, 1.206, 10.566], [8.675, 8.676, 7.227], [10.221, 0.275, 12.965], [8.685, 10.321, 7.276], [3.567, 0.347, 11.766], [0.257, 4.085, 6.418], [2.465, 3.141, 7.043], [9.084, 5.781, 13.095], [2.119, 8.528, 7.561], [7.323, 1.287, 9.042], [10.026, 3.853, 7.872], [3.101, 0.407, 6.975], [5.366, 3.873, 5.855], [5.752, 4.021, 11.418], [0.922, 7.451, 7.624], [3.617, 5.715, 14.176], [4.407, 4.731, 15.198], [9.201, 5.213, 8.272], [2.896, 3.547, 12.471], [5.335, 5.126, 10.285], [3.167, 1.871, 7.723], [7.318, 8.254, 6.39], [10.718, 2.509, 22.495], [9.363, 9.513, 23.956], [4.112, 6.009, 23.966], [9.363, 6.008, 23.957], [10.731, 6.008, 22.489], [8.061, 4.256, 23.595], [10.73, 9.51, 22.487], [10.177, 4.648, 18.104], [5.141, 0.926, 18.864], [4.768, 7.074, 18.06], [2.816, 7.758, 23.596], [8.068, 7.759, 23.587], [2.761, 2.61, 20.027], [9.304, 0.773, 22.006], [6.913, 2.511, 24.024], [1.091, 6.086, 18.814], [3.766, 7.675, 19.875], [4.054, 4.251, 22.015], [5.429, 9.9, 16.643], [2.808, 0.761, 23.603], [7.445, 0.917, 17.61], [5.188, 9.26, 20.203], [5.239, 6.042, 20.368], [5.068, 4.397, 18.181], [3.84, 5.679, 16.887], [1.66, 2.509, 24.025], [6.583, 4.256, 22.211], [6.53, 6.012, 18.685], [3.79, 4.257, 19.928], [5.478, 6.009, 22.493], [1.335, 4.256, 22.212], [6.923, 6.014, 24.015], [2.299, 7.68, 18.347], [10.375, 2.427, 20.359], [4.067, 7.761, 22.011], [6.582, 0.763, 22.211], [5.466, 2.51, 22.502], [2.44, 4.767, 17.91], [3.448, 0.751, 19.892], [2.58, 9.391, 20.18], [6.924, 9.507, 24.017], [10.358, 9.66, 20.402], [6.593, 7.76, 22.199], [7.219, 7.966, 18.676], [8.061, 0.762, 23.594], [8.023, 2.221, 19.77], [5.478, 9.511, 22.495], [1.122, 9.444, 18.652], [4.104, 2.512, 23.984], [8.894, 5.178, 16.549], [9.305, 4.25, 22.007], [6.285, 2.62, 18.51], [1.671, 6.012, 24.02], [2.642, 5.968, 20.211], [4.112, 9.512, 23.967], [5.44, 2.966, 20.306], [1.334, 0.763, 22.212], [4.053, 0.773, 22.016], [8.789, 8.076, 19.996], [2.938, 6.69, 15.312], [2.81, 4.256, 23.602], [9.355, 2.511, 23.975], [9.848, 6.894, 16.215], [1.345, 7.76, 22.202], [8.878, 9.403, 16.149], [9.318, 7.761, 22.002], [6.371, 9.789, 18.643], [9.114, 4.214, 19.865], [10.56, 5.647, 20.43], [1.67, 9.506, 24.018], [5.415, 2.132, 16.53], [9.629, 1.701, 16.016], [2.242, 0.576, 18.292], [10.232, 7.716, 18.752], [7.937, 10.036, 19.908], [7.983, 4.089, 14.982], [5.572, 0.766, 15.6], [7.689, 4.199, 18.246], [8.462, 0.613, 16.206], [1.12, 2.476, 17.636], [9.624, 2.85, 12.814], [7.22, 0.842, 14.941], [6.446, 7.641, 15.449], [9.332, 0.97, 19.979], [8.069, 6.017, 20.039], [10.421, 4.496, 15.041], [2.079, 10.126, 13.842], [9.271, 4.193, 13.902], [9.993, 0.601, 18.487], [3.23, 8.971, 15.789], [1.515, 6.71, 12.197], [7.191, 6.165, 16.734]]}, "run_times": ["melt and quench of 2 cells with the learned potential PET-MAD, 64 runs (164 atoms): 2,254 to 5,257 s each on 4 vCPUs (AMD EPYC, Intel Xeon).", "r²SCAN relaxation, 126 runs (164 atoms): 85 to 1,202 s each on 16 vCPUs (AMD EPYC, Intel Xeon).", "HSE06 single point, 4 runs (164 atoms): 884 to 1,703 s each on 16 vCPUs (Intel Xeon)."]}